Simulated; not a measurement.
{"formula": "NiSi", "space_group": "Pnma", "property": "relaxed structure and ground state", "method": {"name": "OFR2", "program": "VASP 6.6.1", "in_general": "The crystal is relaxed with density functional theory in VASP, a plane-wave PAW code, using OFR2, a meta-GGA functional that takes the density's Laplacian in place of the orbitals' kinetic energy, with spin. DFT starts from a learned potential's guess (PET-MAD or PET-OMat) where that lies near the starting structure, and from the starting structure too where the guess goes far. A few collinear magnetic orders are tried wherever a moment survives, and the relaxation keeps the starting symmetry unless such an order lowers it. All this is at 0 K, for perfectly ordered crystals, without zero-point energy, spin–orbit coupling, a Hubbard U or long-range dispersion forces. VASP gives the energies, forces and stresses, and our own optimiser moves the atoms and the cell, with the stress corrected for the finite cutoff. In our tests 14 of 17 magnets with up to four atoms gave a result, for 4 to 38 core-hours each, and most larger ones hadn't after three hours on 16 CPUs. Its stress missed its energy's slope by enough to move the volumes of elemental H, Mn and Fe by 4 to 5%, and its forces on Zr were noisy by up to 0.08 eV/Å. Two elements that it doesn't take here converged in it to energies that seem too low by over 0.1 eV per atom, and a compound could do the same.", "caveats": ["In our tests this functional took one or more elements, which it isn't run on, to energies that seem too low by over 0.1 eV per atom. A compound could do the same."]}, "values": {"volume_Å3_per_atom": 11.88, "density_g_per_cm3": 6.06, "formation_energy_eV_per_atom": -0.492, "band_gap_eV": 0.0, "magnetic_order": "none"}, "structure": {"cell": {"a": 5.127, "b": 3.33, "c": 5.569}, "sites": [["Ni", "4c", 0.0077, 0.25, 0.1888], ["Si", "4c", 0.1796, 0.25, 0.5829]], "relaxed_in": "OFR2", "starting_structure": "a measured one from the Crystallography Open Database", "before_relaxation": {"space_group": "Pnma", "cell": {"a": 5.173, "b": 3.338, "c": 5.605}, "sites": [["Ni", "4c", 0.0078, 0.25, 0.1875], ["Si", "4c", 0.1787, 0.25, 0.5825]]}}, "measured": ["Measured at an unlisted temperature: a = 5.173 Å, b = 3.338 Å and c = 5.605 Å (Lord et al., Journal of Applied Crystallography, 2015; COD 2300558). The relaxed volume is 1.8% smaller. In the measured cell, the relaxed fractional coordinates put every atom within 0.01 Å of its measured place."], "notes_on_the_results": {"notes": ["Relaxed NiSi: space group Pnma, 8 atoms in the primitive cell, 11.88 Å³ per atom, 6.06 g/cm³", "Neighbours: Ni has 6 Si at 2.26 to 2.39 Å and 4 Ni (2 at 2.65 and 2 at 2.68 Å). Si has 6 Ni at 2.26 to 2.39 Å and 2 Si at 2.65 Å.", "Formation energy: −0.492 eV per atom, from ferromagnetic fcc Ni (space group Fm-3m) and Si (space group Fd-3m).", "Magnetism: no moments. No lower state came from starting with parallel spins.", "Band gap (OFR2): none, so it is a metal. Its electrons could fill whole bands, but these overlap the next by at least 1.97 eV. The density of states at the Fermi level, averaged over about 0.1 eV, is 0.26 per eV per atom."]}, "run_times": {"this_calculation": ["VASP, OFR2 single point, 4 runs (8 atoms, light settings): from 97 s (240 k-points) to 4.4 min (240 k-points, spin-polarised) on 4 vCPUs (AMD EPYC), summing to 12 min.", "VASP, OFR2 single point (8 atoms, 480 k-points): 2.2 min on 16 vCPUs (AMD EPYC).", "The learned potential PET-OMat, finite-difference Hessian to precondition DFT's relaxation, 2 runs (8 atoms): 7 to 9 s each on 4 vCPUs (AMD EPYC).", "VASP, OFR2 relaxation, 2 runs (8 atoms, 4 steps): 3.8 min (480 k-points) and 4.3 min (224 k-points) on 16 vCPUs.", "VASP, OFR2 single point with band energies (8 atoms, 480 k-points, bands at 222 k-points): 3.8 min on 16 vCPUs (AMD EPYC).", "Together these used 4.6 vCPU-hours."]}}